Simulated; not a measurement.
{"material": "ZrO2 with Ga on 3.12% of the cation sites and Ta on 3.12% of the cation sites, stress-free", "series": ["Fluorite oxides with 1 Ga on cation sites and 1 Ta on cation sites, in a cell of 32 formula units, stress-free: the host changes", "ZrO2 with 1 X on cation sites and 1 Ta on cation sites, in a cell of 32 formula units, stress-free: the element X changes", "ZrO2 with 1 Ga on cation sites and 1 X on cation sites, in a cell of 32 formula units, stress-free: the element X changes", "ZrO2 with n Ga on cation sites and n Ta on cation sites, in a cell of 32 formula units, stress-free: the number n changes"], "method": "Plane-wave PAW DFT in our DFT code, with static nuclei, in a neutral periodic cell of 32 formula units, Zr30GaTaO64. Structures were searched with the learned potential PET-MAD, which also proposed the steps, and relaxed on r²SCAN+rVV10's forces at the k-point (¼, ¼, ¼). Values in r²SCAN, PBEsol and LDA are each relaxed again in that functional, on its own lattice, and HSE06's are single points on the r²SCAN+rVV10 structures. Energies, gaps and charges are taken on four k-points that include Γ, after a search for lower electronic states, which also tries spin in the main method, and in the others if the gap is narrow. A gap is between the last filled and the first empty level there, a defect's included. The smooth cutoff is centred at 570 eV, or 510 eV in HSE06. The cell's edges are free and its angles held. The polar phase's long axis is a, its polar and spacer layers alternate along b, and its polar axis is c. Space groups are those of the pure oxides. The starting state was tested for a plateau by relaxing its atoms further, towards 0.001 eV/Å, and then its cell if they moved, and any fall of over 0.5 meV per formula unit was kept. The reversed states and any minimum on a route weren't tested so. The cations are in one fixed quasi-random arrangement. Coordinations are Hoppe's effective ones, with their weighted bond lengths. The dopants' and vacancies' sites aren't searched again in the reversed state, so it can differ in energy. Uniform reversal is a climbing elastic band on which the rows of anions along c are held in step, as is the ions' net shift along a and b. The atoms are otherwise free. A barrier is its top over the starting state. That top wasn't tested for a second unstable direction, so a lower way may lie beside it. The polarisation is half the charge that a reversal moves along c, by Berry phases. Those phases, and the images' and the reversed state's energies, are at (¼, ¼, ¼). The steepest slope is the field along c at which the band's own path would run downhill throughout. Nothing is relaxed in a field, so it only estimates the intrinsic coercive field. Real films switch by nuclei and moving walls, at lower fields. The free path holds no atoms, and its barrier depends on the cell's size. It was searched with PET-MAD, on which its way between the saddles rests. The other methods have only the saddle that is highest in the main one.", "known_errors": ["The checks against measurements give mean differences, for r²SCAN+rVV10 unless another method is named. Our marks were set beforehand. A value's is in brackets, and changes between compositions or stresses have to be within 50% of their size, with 80% going the right way.", "The polarisation by the tetragonal route, against spontaneous ones inferred from Y-doped HfO2 films: 12% off on 3 values (mark 20%). This met our marks.", "That polarisation, against √3 times the remanent one of (111) HfO2 films with Ce, Y or Zr: 2.1 times as large on 5 values (mark 20%); the changes are 46% off; 2 of 2 go the right way. This missed our marks. A remanent value counts only the part of a film that is polar and switches.", "The steepest slope of a uniform reversal's energy against its polarisation, on the route where it's least, against the coercive fields along c of (111) HfO2 films with Ce, Y or Zr: 7.7 times as large on 5 values (mark 50%). This missed our marks. Films switch by nuclei and moving walls.", "Barriers have no measured values. Other dopants weren't checked, nor the effects of vacancies or strain.", "VASP's r²SCAN+rVV10 differs by 4% on 22 barriers (of 74 meV per formula unit on average).", "In undoped crystals, on 24 barriers (of 106 meV per formula unit on average), the differences from the RPA are 5% for r²SCAN+rVV10, 7% for r²SCAN, 5% for PBEsol, 9% for LDA and 12% for HSE06.", "The free path is searched twice, the second time harder, and the lower sound one is kept. ", "Our DFT code warns that the Berry phases' mesh is coarse, but 2×2×4 k-points changed 15 polarisations by 0.3% at most.", "Another quasi-random arrangement of the dopants changed 48 uniform barriers by 11% on average, and 37 meV per formula unit at most."], "doubts": ["Some of these results are doubtful; see the notes after them."], "starting_state": {"r²SCAN+rVV10": {"a_b_c_A": [5.27, 5.048, 5.073], "volume_per_cation_site_A3": 33.74, "by_element": {"Ga": {"coordination": 5.4, "bond_A": 2.018, "bader_charge_e": 2.01}, "Zr": {"coordination": 6.7, "bond_A": 2.143, "bader_charge_e": 2.69}, "Ta": {"coordination": 6.5, "bond_A": 2.041, "bader_charge_e": 3.04}, "O": {"coordination": 3.4, "bond_A": 2.134, "bader_charge_e": -1.34}}, "mean_anion_shifts_from_fluorite_A": {"tetragonal_along_a": 0.366, "polar_along_c": 0.274, "antipolar_along_c": 0.274}}, "gap_eV": {"r²SCAN+rVV10": 4.11, "HSE06": 5.23}}, "uniform_reversal": {"by the tetragonal structure": {"motion": "The threefold oxygens go back through their fluorite sites, and the same layers end polar.", "barrier_meV_per_formula_unit": {"r²SCAN+rVV10": 30.0, "r²SCAN": 28.4, "PBEsol": 30.2, "HSE06": 28.2}, "polarisation_uC_per_cm2": {"r²SCAN+rVV10": 51.3, "r²SCAN": 48.8, "PBEsol": 52.1, "LDA": 54.5}, "steepest_slope_as_a_field_there_and_back_MV_per_cm": {"r²SCAN+rVV10": [7.4, 8.6], "r²SCAN": [6.5, 8.3], "PBEsol": [7.6, 8.8], "LDA": [8.1, 8.8]}, "reversed_state's_energy_meV_per_formula_unit": {"r²SCAN+rVV10": 0.3, "r²SCAN": 0.3, "PBEsol": 0.3, "LDA": 0.4}, "r²SCAN+rVV10": {"tetragonal_minimum": "yes", "anions'_mean_travel_against_the_cations_A": 0.549, "effective_charge_of_an_anion_over_that_travel_e": -1.97, "images": {"charge_switched_uC_per_cm2": [0.0, 6.8, 13.5, 20.2, 25.8, 36.9, 48.7, 63.5, 76.0, 81.5, 88.3, 95.3, 102.5], "energy_meV_per_formula_unit": [0.0, 4.9, 15.1, 22.9, 24.6, 17.8, 11.8, 20.7, 30.1, 27.7, 18.7, 6.3, 0.3], "largest_force_left_eV_per_A": 0.04}}, "top": {"r²SCAN+rVV10": {"a_b_c_A": [5.251, 5.077, 5.084], "volume_per_cation_site_A3": 33.88, "by_element": {"Ga": {"coordination": 4.1, "bond_A": 1.916, "bader_charge_e": 2.0}, "Zr": {"coordination": 6.3, "bond_A": 2.132, "bader_charge_e": 2.69}, "Ta": {"coordination": 5.4, "bond_A": 1.994, "bader_charge_e": 3.02}, "O": {"coordination": 3.1, "bond_A": 2.12, "bader_charge_e": -1.34}}, "mean_anion_shifts_from_fluorite_A": {"tetragonal_along_a": 0.326, "polar_along_c": -0.127, "antipolar_along_c": -0.101}}, "gap_eV": {"r²SCAN+rVV10": 4.33, "HSE06": 5.47}}}, "with the layers changing roles": {"motion": "The spacer layers turn polar as the polar ones turn into spacers. Halfway is the Pbcn structure, or the tetragonal one where the antipolar shift vanishes.", "barrier_meV_per_formula_unit": {"r²SCAN+rVV10": 84.8, "r²SCAN": 56.4, "PBEsol": 85.5, "HSE06": 38.9}, "HSE06_along_the_band": {"about": "The r²SCAN+rVV10 top is image 5, where the start is 0. HSE06 was run on each inner image whose r²SCAN+rVV10 energy over the start is positive and exceeds 80% of HSE06's at that top, and its highest counts as its top. Its own path wasn't relaxed.", "energy_by_image_meV_per_formula_unit": {"2": 24.1, "3": 38.9, "4": 38.0, "5": 24.7, "6": 24.9, "7": 26.4, "8": 36.5, "9": 36.6, "10": 21.8}}, "another_way": "In r²SCAN+rVV10 this band keeps an antipolar shift halfway, as the Pbcn structure does. A second band to the same state, begun by the tetragonal structure, has a barrier of 30.3 meV per formula unit. So this route's other values aren't for the lowest way to that state.", "polarisation_uC_per_cm2": {"r²SCAN+rVV10": 51.1, "r²SCAN": 48.6, "PBEsol": 52.0, "LDA": 54.3}, "steepest_slope_as_a_field_there_and_back_MV_per_cm": {"r²SCAN+rVV10": [13.2, 13.2], "r²SCAN": [10.0, 10.0], "PBEsol": [13.3, 13.3]}, "reversed_state's_energy_meV_per_formula_unit": {"r²SCAN+rVV10": -1.3, "r²SCAN": -1.2, "PBEsol": -1.1, "LDA": -1.1}, "no_field": "In LDA the band takes another way, or is too irregular for one.", "antipolar_shift_near_halfway_A": {"r²SCAN+rVV10": 0.35, "r²SCAN": 0.37, "PBEsol": 0.35, "LDA": 0.03}, "r²SCAN+rVV10": {"anions'_mean_travel_against_the_cations_A": 0.547, "effective_charge_of_an_anion_over_that_travel_e": -1.97, "images": {"charge_switched_uC_per_cm2": [0.0, 10.8, 23.0, 34.0, 43.6, 50.8, 50.6, 51.8, 58.8, 68.5, 79.3, 91.4, 102.1], "energy_meV_per_formula_unit": [0.0, 11.1, 40.4, 68.9, 82.7, 85.0, 85.0, 84.7, 82.4, 67.0, 38.7, 9.8, -1.3], "largest_force_left_eV_per_A": 0.04}}, "top": {"r²SCAN+rVV10": {"a_b_c_A": [5.64, 4.99, 5.178], "volume_per_cation_site_A3": 36.43, "by_element": {"Ga": {"coordination": 5.6, "bond_A": 2.0, "bader_charge_e": 2.04}, "Zr": {"coordination": 5.7, "bond_A": 2.094, "bader_charge_e": 2.7}, "Ta": {"coordination": 5.7, "bond_A": 1.984, "bader_charge_e": 3.05}, "O": {"coordination": 2.9, "bond_A": 2.086, "bader_charge_e": -1.34}}, "mean_anion_shifts_from_fluorite_A": {"tetragonal_along_a": 0.545, "polar_along_c": 0.002, "antipolar_along_c": 0.349}}, "gap_eV": {"r²SCAN+rVV10": 4.69, "HSE06": 5.82}}}, "across the cation planes": {"motion": "The threefold oxygens go on through a plane of cations, by the Pbcm structure. That moves charge the opposite way to the other two routes.", "barrier_meV_per_formula_unit": {"r²SCAN+rVV10": 126.7, "r²SCAN": 140.7, "PBEsol": 131.9, "LDA": 127.1, "HSE06": 161.9}, "polarisation_uC_per_cm2": {"r²SCAN+rVV10": 69.4, "r²SCAN": 71.1, "PBEsol": 69.0, "LDA": 68.6}, "steepest_slope_as_a_field_there_and_back_MV_per_cm": {"r²SCAN+rVV10": [12.5, 12.4], "r²SCAN": [13.4, 13.3], "PBEsol": [13.3, 13.1], "LDA": [13.1, 12.9]}, "reversed_state's_energy_meV_per_formula_unit": {"r²SCAN+rVV10": -1.1, "r²SCAN": -1.1, "PBEsol": -0.9, "LDA": -0.9}, "r²SCAN+rVV10": {"anions'_mean_travel_against_the_cations_A": 0.722, "effective_charge_of_an_anion_over_that_travel_e": -2.03, "images": {"charge_switched_uC_per_cm2": [0.0, 9.0, 20.7, 35.1, 51.6, 69.0, 87.1, 104.0, 118.5, 130.1, 138.8], "energy_meV_per_formula_unit": [0.0, 8.3, 35.3, 72.8, 110.6, 126.7, 109.7, 71.0, 33.5, 6.8, -1.1], "largest_force_left_eV_per_A": 0.04}}, "top": {"r²SCAN+rVV10": {"a_b_c_A": [5.282, 4.992, 4.98], "volume_per_cation_site_A3": 32.83, "by_element": {"Ga": {"coordination": 5.6, "bond_A": 2.022, "bader_charge_e": 2.01}, "Zr": {"coordination": 6.1, "bond_A": 2.127, "bader_charge_e": 2.68}, "Ta": {"coordination": 5.8, "bond_A": 2.003, "bader_charge_e": 3.02}, "O": {"coordination": 3.0, "bond_A": 2.105, "bader_charge_e": -1.33}}, "mean_anion_shifts_from_fluorite_A": {"tetragonal_along_a": 0.368, "polar_along_c": 0.62, "antipolar_along_c": 0.62}}, "gap_eV": {"r²SCAN+rVV10": 4.22, "HSE06": 5.28}}}}, "easiest_uniform_route": {"r²SCAN+rVV10": "by the tetragonal structure or with the layers changing roles (within 2 meV)", "note": "r²SCAN+rVV10 counts the second band with the layers changing roles. The other methods have only the first bands."}, "lowest_free_path_found": {"search": "PET-MAD relaxed 14 paths, towards 3 reversed states. The one that was kept, by its r²SCAN+rVV10 top, began as the route with the layers changing roles, taken as a moving front. It has 2 high summits in PET-MAD, of which r²SCAN+rVV10 refined 1. No path began from the second, lower band with the layers changing roles, which might have led to a lower one.", "barrier_meV_per_formula_unit": {"r²SCAN+rVV10": 21.7, "r²SCAN": 20.1, "PBEsol": 22.4, "LDA": 18.5, "HSE06": 21.1}, "r²SCAN+rVV10": {"barrier_eV_per_cell": 0.69, "barrier_over_the_lowest_uniform_one": 0.72, "rows_of_oxygen_at_the_top": {"under a fifth of the way": 2, "on their way": 6, "over four fifths of the way": 8}}, "top": {"r²SCAN+rVV10": {"a_b_c_A": [5.243, 5.076, 5.083], "volume_per_cation_site_A3": 33.82, "by_element": {"Ga": {"coordination": 4.0, "bond_A": 1.9, "bader_charge_e": 1.99}, "Zr": {"coordination": 6.3, "bond_A": 2.135, "bader_charge_e": 2.69}, "Ta": {"coordination": 5.9, "bond_A": 2.011, "bader_charge_e": 3.04}, "O": {"coordination": 3.1, "bond_A": 2.122, "bader_charge_e": -1.34}}, "mean_anion_shifts_from_fluorite_A": {"tetragonal_along_a": 0.322, "polar_along_c": -0.123, "antipolar_along_c": 0.095}}, "gap_eV": {"r²SCAN+rVV10": 4.4, "HSE06": 5.53}}}, "changes": {"from": "ZrO2, stress-free", "the barrier to uniform reversal by the tetragonal structure, in meV per formula unit": {"r²SCAN+rVV10": -12.2, "r²SCAN": -12.4, "PBEsol": -11.3, "HSE06": -12.9, "methods_agree_on_the_sign": "yes"}, "the barrier to uniform reversal with the layers changing roles, in meV per formula unit": {"r²SCAN+rVV10": -24.3, "r²SCAN": -22.8, "PBEsol": -22.5, "HSE06": -20.6, "methods_agree_on_the_sign": "yes among these, but there is no value in LDA", "note": "The other case's record lists a doubt on this."}, "the barrier to uniform reversal across the cation planes, in meV per formula unit": {"r²SCAN+rVV10": -2.4, "r²SCAN": -1.7, "PBEsol": -2.9, "LDA": -3.6, "HSE06": -1.9, "methods_agree_on_the_sign": "too close to tell"}, "the barrier on the lowest free path found, in meV per formula unit": {"r²SCAN+rVV10": -20.5, "r²SCAN": -20.7, "PBEsol": -19.2, "LDA": -19.8, "HSE06": -19.8, "methods_agree_on_the_sign": "yes", "note": "The two paths lead to different reversed states, by different routes, which the methods can rank differently. The two paths differ in kind, as only one has its rows in step at its top."}, "the polarisation that reverses by the tetragonal structure, in μC/cm²": {"r²SCAN+rVV10": -2.4, "r²SCAN": -2.9, "PBEsol": -2.4, "LDA": -1.9, "methods_agree_on_the_sign": "yes"}, "the polarisation that reverses across the cation planes, in μC/cm²": {"r²SCAN+rVV10": 2.9, "r²SCAN": 3.3, "PBEsol": 2.8, "LDA": 2.5, "methods_agree_on_the_sign": "yes"}}, "r²SCAN+rVV10_structure_at_the_top_by_the_tetragonal_structure": {"cell_A": [[10.502, 0.0, 0.0], [0.0, 10.153, 0.0], [0.0, 0.0, 10.167]], "fractional_positions": {"Ga": "0.9952 0.9957 0.0210", "Zr": "0.9915 0.0048 0.5246; 0.0021 0.2395 0.2654; 0.0069 0.2378 0.7831; 0.9937 0.4967 0.0214; 0.9920 0.5039 0.5249; 0.0034 0.7545 0.2655; 0.0054 0.7488 0.7800; 0.2597 0.0081 0.2788; 0.2568 0.0023 0.7809; 0.2449 0.2497 0.0308; 0.2389 0.2464 0.5333; 0.2527 0.5034 0.7791; 0.2466 0.7509 0.0255; 0.2366 0.7501 0.5273; 0.4930 0.0065 0.0281; 0.4919 0.0058 0.5283; 0.5089 0.2504 0.2806; 0.5022 0.2503 0.7781; 0.4939 0.5062 0.0279; 0.4940 0.5055 0.5291; 0.5110 0.7505 0.2764; 0.5061 0.7470 0.7755; 0.7598 0.9978 0.2702; 0.7561 0.0049 0.7756; 0.7404 0.2449 0.0213; 0.7428 0.2444 0.5251; 0.7621 0.5009 0.2756; 0.7569 0.5036 0.7738; 0.7438 0.7456 0.0242; 0.7434 0.7467 0.5261", "Ta": "0.2562 0.5093 0.2832", "O": "0.1570 0.1317 0.1649; 0.1025 0.1276 0.4074; 0.1433 0.1167 0.6580; 0.1007 0.1071 0.9134; 0.0863 0.3603 0.1257; 0.1713 0.3744 0.3782; 0.0838 0.3580 0.6278; 0.1582 0.3563 0.8784; 0.1571 0.6176 0.1558; 0.1033 0.6195 0.3953; 0.1444 0.6155 0.6493; 0.1039 0.6145 0.9023; 0.0872 0.8647 0.1145; 0.1613 0.8648 0.3741; 0.0825 0.8579 0.6231; 0.1703 0.8471 0.8646; 0.4013 0.1411 0.1476; 0.3542 0.1399 0.4006; 0.3923 0.1354 0.6498; 0.3518 0.1319 0.9007; 0.3291 0.4005 0.1428; 0.4133 0.3989 0.3787; 0.3382 0.3877 0.6381; 0.4049 0.3823 0.8947; 0.4001 0.6399 0.1465; 0.3476 0.6347 0.3925; 0.3932 0.6372 0.6438; 0.3544 0.6311 0.8965; 0.3379 0.8960 0.1287; 0.4145 0.8911 0.3790; 0.3337 0.8931 0.6270; 0.4136 0.8877 0.8820; 0.6497 0.1172 0.1480; 0.6030 0.1176 0.3996; 0.6434 0.1177 0.6488; 0.6005 0.1179 0.8977; 0.5844 0.3612 0.1280; 0.6640 0.3611 0.3780; 0.5847 0.3606 0.6282; 0.6579 0.3636 0.8778; 0.6501 0.6156 0.1475; 0.6019 0.6178 0.3986; 0.6442 0.6179 0.6480; 0.6027 0.6166 0.8970; 0.5908 0.8641 0.1287; 0.6643 0.8607 0.3786; 0.5850 0.8611 0.6277; 0.6642 0.8601 0.8771; 0.9057 0.1102 0.1384; 0.8518 0.1347 0.3902; 0.8948 0.1369 0.6430; 0.8477 0.1444 0.8863; 0.8399 0.3726 0.1343; 0.9190 0.3894 0.3754; 0.8316 0.3951 0.6215; 0.9094 0.3909 0.8746; 0.9025 0.6182 0.1494; 0.8527 0.6341 0.3975; 0.8954 0.6357 0.6482; 0.8546 0.6356 0.8964; 0.8414 0.8628 0.1450; 0.9139 0.8906 0.3799; 0.8356 0.8916 0.6287; 0.9159 0.8969 0.8845"}}, "notes_on_the_results": {"doubts": ["In LDA the band with the layers changing roles settled on another way than in r²SCAN+rVV10, so its top (28.8 meV per formula unit) isn't counted as this route's barrier.", "In r²SCAN+rVV10 the band with the layers changing roles turns sharply at its highest image, which thus wasn't climbing when the band ended. So that barrier is only that image's height, and may be no saddle's."]}, "run_times": ["tighter r²SCAN+rVV10 relaxations of the phases in our DFT code, 12 runs (96 atoms): 46 to 320 s each on 8 vCPUs (AMD EPYC, Intel Xeon).", "one route's r²SCAN+rVV10 relaxations and elastic bands in our DFT code, with starts and steps from PET-MAD, 4 runs (96 atoms): 1,151 to 1,484 s each on 8 vCPUs (Intel Xeon).", "a search for paths with PET-MAD, and its r²SCAN+rVV10 saddles in our DFT code, 2 runs (96 atoms): 2,395 to 3,354 s each on 8 vCPUs (Intel Xeon).", "r²SCAN+rVV10 single points in our DFT code, with a search for lower electronic states and Bader charges (96 atoms): 3,474 s on 8 vCPUs (Intel Xeon).", "the phases, bands and saddle relaxed again in r²SCAN, in our DFT code, with steps from PET-MAD (96 atoms): 1,408 s on 8 vCPUs (AMD EPYC).", "tighter r²SCAN relaxations of the phases in our DFT code (96 atoms): 779 s on 8 vCPUs (Intel Xeon).", "r²SCAN single points in our DFT code, with a search for lower electronic states (96 atoms): 700 s on 8 vCPUs (AMD EPYC).", "the phases, bands and saddle relaxed again in PBEsol, in our DFT code, with steps from PET-MAD (96 atoms): 2,081 s on 8 vCPUs (Intel Xeon).", "tighter PBEsol relaxations of the phases in our DFT code (96 atoms): 281 s on 8 vCPUs (Intel Xeon).", "PBEsol single points in our DFT code, with a search for lower electronic states (96 atoms): 127 s on 8 vCPUs (AMD EPYC).", "the phases, bands and saddle relaxed again in LDA, in our DFT code, with steps from PET-MAD (96 atoms): 2,237 s on 8 vCPUs (Intel Xeon).", "tighter LDA relaxations of the phases in our DFT code (96 atoms): 125 s on 8 vCPUs (AMD EPYC).", "LDA single points in our DFT code, with a search for lower electronic states (96 atoms): 423 s on 8 vCPUs (Intel Xeon).", "HSE06 single points in our DFT code, with a search for lower electronic states (96 atoms): 1,854 s on 16 vCPUs (AMD EPYC).", "r²SCAN+rVV10 single points in our DFT code, with a search for lower electronic states and Berry phases (96 atoms): 2,224 s on 8 vCPUs (Intel Xeon).", "r²SCAN single points in our DFT code, with a search for lower electronic states and Berry phases (96 atoms): 4,390 s on 8 vCPUs (Intel Xeon).", "PBEsol single points in our DFT code, with a search for lower electronic states and Berry phases (96 atoms): 1,286 s on 8 vCPUs (Intel Xeon).", "LDA single points in our DFT code, with a search for lower electronic states and Berry phases (96 atoms): 1,319 s on 8 vCPUs (Intel Xeon).", "r²SCAN+rVV10 single points in our DFT code, with a search for lower electronic states, 2 runs (96 atoms): 124 s each on 16 vCPUs (Intel Xeon 6975P-C).", "r²SCAN+rVV10 single points in our DFT code, with a search for lower electronic states (96 atoms): 443 s on 8 vCPUs (Intel Xeon).", "HSE06 single points in our DFT code, with a search for lower electronic states (96 atoms): 76 s on one H100."]}